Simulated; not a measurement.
{"formula": "La2Pt12Ga7", "space_group": "P-6", "property": "Bader charges", "method": {"name": "r²SCAN, with Bader's analysis of the density", "program": "our DFT code", "known_error": "In our tests on over 100 crystals, our DFT code's and VASP's mean charges of an element differed by 0.01 e in the median, and by about 0.3 e at most, in perchlorates, where our DFT code's match a calculation with all the electrons."}, "notes": ["Sites are numbered by element in the order of the structure's list, and are given only where an element's atoms differ by 0.05 e or more.", "A Bader charge is not an oxidation state: in a salt it's usually smaller, and in an alloy it also counts how the atoms share the space.", "Our own script averages the atoms' charges, and gives any maximum of the density on a bond between two like atoms of a non-metal or metalloid to those atoms.", "Electrons between the atoms, as in an electride, count as an atom's unless the density has a maximum there.", "The values leave out spin–orbit coupling."], "values": {"mean_charges_e": {"La": 1.73, "Pt": -0.73, "Ga": 0.76}, "charges_of_unlike_sites_e": {"Pt1": -0.98, "Pt2": -0.64, "Pt3": -0.73, "Pt4": -0.57, "Ga1": 0.89, "Ga2": 0.72, "Ga3": 0.74}, "mean_basin_volumes_Å3": {"La": 20.2, "Pt": 19.8, "Ga": 11.4}}, "structure": {"cell": {"a": 10.017, "c": 4.122}, "sites": [["La", "1a", 0, 0, 0], ["La", "1d", "1/3", "2/3", 0.5], ["Pt", "3j", 0.1451, 0.3949, 0], ["Pt", "3j", 0.3836, 0.1911, 0], ["Pt", "3k", 0.0242, 0.7612, 0.5], ["Pt", "3k", 0.5602, 0.1329, 0.5], ["Ga", "1e", "2/3", "1/3", 0], ["Ga", "3j", 0.0408, 0.5778, 0], ["Ga", "3k", 0.2698, 0.0177, 0.5]], "relaxed_in": "r²SCAN", "starting_structure": "a calculated one from the Alexandria database"}, "ground_state": {"method": "r²SCAN", "program": "our DFT code", "energy_above_hull_meV_per_atom": 37, "magnetic_order": "none"}, "run_times": {"this_property": ["Our DFT code, r²SCAN single point with Bader charges (21 atoms, 300 k-points): 69 s on 16 vCPUs (Intel Xeon)."]}}